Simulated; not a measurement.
{"defect": "interstitial H", "place": "6.3 Å into the Al₀.₅Ga₀.₅N from interface 1, the Ga face, (0001), of GaN under Al₀.₅Ga₀.₅N", "stack": "Al₀.₅Ga₀.₅N on GaN(0001)", "series": ["interstitial H in a stack of Al₀.₅Ga₀.₅N on GaN(0001), by its depth at interface 2, the N face, (000-1), of GaN against Al₀.₅Ga₀.₅N"], "model": "The clean cell has 320 atoms and is 12.7 × 11.0 Å in the plane. It repeats 13 Å of GaN and 13 Å of Al₀.₅Ga₀.₅N, with no vacuum. The cell is a coherent (0001) superlattice of 13 Å of GaN and 13 Å of Al₀.₅Ga₀.₅N, with GaN's r²SCAN lattice constant in the plane (a = 3.184 Å). The Al₀.₅Ga₀.₅N is stretched by 1.3%. An alloy is ordered, so that each site's four neighbours have their sublattice's mean composition, and its band edges differ somewhat from a random one's. The stack has no carriers to screen its interfaces' polarisation charges, so each layer has a field, and there is no electron gas. It was built from the ideal lattices, and r²SCAN relaxed its atoms and its period.", "method": "Plane-wave PAW DFT in our DFT code, with waves that fade out about a cutoff of 510 eV and end at 561, the one k-point (¼, ¼, ¼) and 0.01 eV of Gaussian smearing. The meta-GGA r²SCAN and the screened hybrid HSE06 each relaxed all the atoms, at a fixed lattice. The learned potential PET-MAD, which knows no charge, relaxed 72 starts near this site and proposed 32 forms. Rough neutral single points, and then the relaxed states' orbitals, suggested which charges could be stable with the Fermi level between about -0.2 and 3.9 eV on HSE06's scale below. No charge past ±4 was tried, nor past ±2 in a cell that differs from the clean one only by an O atom or an added H. r²SCAN relaxed the likeliest forms, and some that were built by rule, with the charge +1, 0 or −1. In each charge that it held, it also relaxed any new form among the lowest two that another learned potential found from those forms and 32 or more distortions. That search had two rounds, whose starts and forms are counted together, repeats included. The second had more and other distortions, and handed up to twice as many forms to r²SCAN. HSE06 relaxed the lowest of them and further starts, with the charge +1, 0 or −1. Each charge's lowest state was then solved again, in every functional, with a free spin and a search for lower electronic states. A charge counts only if it stays at the defect. Its periodic images are removed by this study's own solution of Komsa and Pasquarello's model, with a Gaussian charge and a fitted dipole between layers of calculated permittivity, lined up at the far atoms. As a check, HSE06 relaxed each state again in a cell of twice the area, without that search. A layer's band edges are calculated apart, in the same functional on a k-mesh, and lined up by the potential at its inner atoms. They are the bulk material's, and lack a thin layer's confinement, though a monolayer's are those of the lone sheet. A crystal's have r²SCAN's shift from spin–orbit coupling, which nothing else has, and a glass's lie in the tails of its bands. No energy has vibrations or temperature.", "known_errors": "Against 10 measured levels of dangling bonds at Si and SiC under SiO₂, HSE06 was 0.58 eV off on average (28% of the gap). That failed our check, as it did no better between like cases than predicting no change. On Si its +1/0 levels were on average 0.31 eV too low (28%), and its 0/−1 levels 0.13 eV too high (12%). On SiC those of a C adatom over a second-layer C, which may not be the measured centre, were 2.01 eV too high (62%). Against 46 measured levels of main-group defects in bulk crystals, placed in the middle of such stacks' channels, HSE06 gave a value for 43, and was 0.13 eV off on average (7% of the gap). That missed our marks, but beat predicting no change between like cases. Against 24 measured levels of transition metals placed likewise, HSE06 was 0.18 eV off on average (13% of the gap). That passed our check. Against 7 measured valence offsets of heterojunctions, HSE06 was 0.12 eV off on average (23% of their size). That missed our marks, but beat predicting no change between like cases. HSE06's isotropic hyperfine couplings were a median of 22% from 9 measured ones. That missed our marks, but beat predicting no change between like cases. A 4×4 k-mesh moved r²SCAN's formation energies of seven defects by up to 0.03 eV (about 1%) in a stack on Si that is 12 Å wide, and a Si vacancy's by 0.18 eV (about 5%) in one of 11 Å. The search for forms had one round unless the method says two, and it can miss a lower one, above all in a glass. After one round, a harder search put some charge over 0.1 eV lower in r²SCAN in 18 of 70 random defects, by 0.55 eV on average (19% of those formation energies) and up to 1.3. After two, a third round did so in 8 of 50 others, by 0.47 eV on average (23% of those formation energies) and up to 1.0. A state with fewer than two unpaired electrons had our DFT code's light search for lower electronic states, and its standard one lowered none of 180 such states. In 139 defects, VASP's r²SCAN levels on the same structures differed by 0.02 eV on average (0.8% of the first layer's HSE06 gap).", "notes": ["In charge 0 the atoms ended in different forms in HSE06 and r²SCAN, so part of their difference is one of structure.", "In HSE06's charge 0 the H is no atom or hydride, but still a proton on an anion, and each electron beyond charge +1 lies on the stack's own atoms beside it.", "In charge −1 it lies 4.8 Å into the Al₀.₅Ga₀.₅N from interface 1, the Ga face, (0001), of GaN under Al₀.₅Ga₀.₅N.", "At a level outside the gap of GaN, one of the two charges would in time give its carrier to those bands. It stays at the defect here, since this thin cell's gap is wider or its own atoms hold it."], "conventions": "Edges, levels and orbitals count from each functional's own valence edge of GaN, where that layer comes nearest to the defect. A formation energy has the Fermi level there, and exchanges atoms with H₂ molecules. Atoms keep their numbers in the clean stack. The near atoms' places count from the defect's centre, with z across the layers. Each is at its periodic image nearest that, so a bond may cross the cell's edge. An IAO charge is an atom's charge in our DFT code's intrinsic atomic orbitals. A distortion includes any shift of whole layers against each other, which so small a cell can exaggerate.", "band_edges_eV": {"HSE06": {"GaN": {"valence": 0.0, "conduction": 3.21}, "Al₀.₅Ga₀.₅N": {"valence": -0.23, "conduction": 3.92}}, "HISS": {"GaN": {"valence": 0.0, "conduction": 4.06}, "Al₀.₅Ga₀.₅N": {"valence": -0.26, "conduction": 4.8}}, "TASK": {"GaN": {"valence": 0.0, "conduction": 3.11}, "Al₀.₅Ga₀.₅N": {"valence": -0.23, "conduction": 3.94}}, "r²SCAN": {"GaN": {"valence": 0.0, "conduction": 2.36}, "Al₀.₅Ga₀.₅N": {"valence": -0.22, "conduction": 3.13}}, "G₀W₀ from HSE06, in the bulk crystal, on HSE06's scale, with no like correction to the defect's levels": {"known_error": "G₀W₀'s edges aren't shown to be better than the hybrids'. It has no vertex terms or vibrations, its gap of Si is 1.41 eV, or 26% over the 1.12 measured at room temperature, and a start from r²SCAN made seven crystals' gaps 6 to 15% narrower.", "GaN": {"valence": -0.8, "conduction": 3.11}, "Al₀.₅Ga₀.₅N": {"valence": -1.09, "conduction": 3.9}}}, "lowest held charges as the Fermi level rises through the gap of GaN": {"HSE06": ["+1", "−1"], "HISS": ["+1", "−1"], "TASK": ["+1", "−1"], "r²SCAN": ["+1", "−1"]}, "charge_transition_levels": [{"charges": "+1/0", "eV": {"HSE06": 3.68, "HISS": 4.17, "TASK": 3.5, "r²SCAN": 3.01}, "against GaN": {"over the conduction edge": ["HSE06", "HISS", "TASK", "r²SCAN"]}, "in_HSE06": {"both_charges_can_be_the_lowest": false, "mass_weighted_distortion_angstrom_root_u": 7.1, "note": "The two charges differ in their bonds, so the distortion and any relaxation energy include that rebonding, which may have a barrier.", "from the edges of GaN, eV": {"over_valence": 3.68, "under_conduction": -0.47}, "from the edges of Al₀.₅Ga₀.₅N, eV": {"over_valence": 3.91, "under_conduction": 0.24}, "at the fixed atoms of charge 0": {"vertical_level_eV": 2.48, "relaxation_energy_eV": 1.2}, "eV in a cell of twice the area": 3.63}}, {"charges": "+1/−1", "eV": {"HSE06": 2.8, "HISS": 3.28, "TASK": 2.37, "r²SCAN": 2.21}, "against GaN": {"in the gap": ["HSE06", "HISS", "TASK", "r²SCAN"]}, "in_HSE06": {"both_charges_can_be_the_lowest": true, "mass_weighted_distortion_angstrom_root_u": 7.5, "note": "The two charges differ in their bonds, so the distortion and any relaxation energy include that rebonding, which may have a barrier.", "from the edges of GaN, eV": {"over_valence": 2.8, "under_conduction": 0.41}, "from the edges of Al₀.₅Ga₀.₅N, eV": {"over_valence": 3.03, "under_conduction": 1.12}, "eV in a cell of twice the area": 2.79}}, {"charges": "0/−1", "eV": {"HSE06": 1.92, "HISS": 2.38, "TASK": 1.24, "r²SCAN": 1.4}, "against GaN": {"in the gap": ["HSE06", "HISS", "TASK", "r²SCAN"]}, "in_HSE06": {"both_charges_can_be_the_lowest": false, "mass_weighted_distortion_angstrom_root_u": 5.5, "note": "The two charges differ in their bonds, so the distortion and any relaxation energy include that rebonding, which may have a barrier.", "from the edges of GaN, eV": {"over_valence": 1.92, "under_conduction": 1.29}, "from the edges of Al₀.₅Ga₀.₅N, eV": {"over_valence": 2.15, "under_conduction": 2.0}, "at the fixed atoms of charge −1": {"vertical_level_eV": 0.87, "relaxation_energy_eV": 1.05}, "eV in a cell of twice the area": 1.94}}], "U = E(q+1) + E(q−1) − 2E(q), in eV, by q": {"0": {"HSE06": -1.76, "HISS": -1.79, "TASK": -2.26, "r²SCAN": -1.61}}, "charge_states": [{"charge": "+1", "formation_energy_eV": {"HSE06": -0.71, "HISS": -1.18, "r²SCAN": -0.1}, "in_HSE06": {"net_spin_moment_mu_B": 0, "atoms": [{"atom": "H321", "bonds_angstrom": {"N233": 1.006, "Ga217": 1.93}, "bond_angles_degrees": [177.2], "iao_charge": 0.24}, {"atom": "Ga217", "bonds_angstrom": {"N193": 1.896, "N197": 1.896, "N206": 1.903, "H321": 1.93, "N169": 2.278}, "iao_charge": 0.84, "iao_charge_in_the_clean_stack": 0.84}, {"atom": "N233", "bonds_angstrom": {"H321": 1.006, "Al241": 1.926, "Al245": 1.926, "Ga254": 1.985}, "bond_angles_degrees": [99.7, 103.1, 103.6, 115.1, 115.1, 116.8], "iao_charge": -0.89, "iao_charge_in_the_clean_stack": -0.96}], "new_bonds_angstrom": {"N169–Ga217": 2.28, "Ga217–H321": 1.93, "N233–H321": 1.01}, "broken_bonds_angstrom": {"Ga217–N233": 2.93}, "largest_move_of_a_host_atom_angstrom": {"within 5 Å": 0.75, "beyond": 0.04}, "included_correction_for_periodic_images_eV": 0.08, "near_atoms_angstrom": {"N233": [-0.42, -0.24, 0.03], "H321": [-0.39, -0.21, -0.98], "Ga254": [1.26, 0.73, 0.44], "Al241": [-0.4, -2.12, 0.43], "Al245": [-2.04, 0.72, 0.43], "N270": [1.24, 0.72, 2.37], "N226": [2.82, -0.2, -0.27], "N231": [1.23, 2.55, -0.27], "Ga217": [-0.4, -0.23, -2.91], "Ga281": [-0.41, -0.23, 2.93], "N206": [1.24, 0.73, -2.79], "N257": [-0.43, -2.09, 2.3], "N261": [-2.03, 0.68, 2.3], "N237": [1.16, -3.0, -0.2], "N240": [-2.02, 2.51, -0.2], "Ga250": [2.8, -2.06, 0.38], "Ga251": [-0.39, 3.46, 0.38], "N193": [-0.43, -2.12, -2.87], "N197": [-2.05, 0.7, -2.87], "N169": [-0.43, -0.24, -5.19]}}, "change of HSE06's formation energy in a cell of twice the area, eV": 0.03, "higher_forms_without_the_electronic_search": {"HSE06": [{"eV_higher": 0.14, "net_spin_moment_mu_B": 0, "new_bonds_angstrom": {"N233–H321": 1.01, "Ga254–H321": 1.89}, "broken_bonds_angstrom": {"N233–Ga254": 2.75}}], "r²SCAN": [{"eV_higher": 0.14, "net_spin_moment_mu_B": 0, "new_bonds_angstrom": {"N233–H321": 1.02, "Ga254–H321": 1.87}, "broken_bonds_angstrom": {"N233–Ga254": 2.76}}, {"eV_higher": 0.19, "net_spin_moment_mu_B": 0, "new_bonds_angstrom": {"N206–H321": 1.02, "Ga217–H321": 1.87}, "broken_bonds_angstrom": {"N206–Ga217": 2.72}}]}}, {"charge": "0", "formation_energy_eV": {"HSE06": 2.97, "HISS": 2.98, "r²SCAN": 2.9}, "in_HSE06": {"net_spin_moment_mu_B": 1, "atoms": [{"atom": "H321", "bonds_angstrom": {"N233": 1.063, "Ga254": 1.787}, "bond_angles_degrees": [174.9], "iao_charge": 0.19}, {"atom": "Ga254", "bonds_angstrom": {"H321": 1.787, "N226": 1.946, "N231": 1.946, "N270": 1.958}, "bond_angles_degrees": [99.8, 103.8, 105.3, 114.8, 114.9, 115.6], "iao_charge": 0.56, "iao_charge_in_the_clean_stack": 0.84}, {"atom": "N233", "bonds_angstrom": {"H321": 1.063, "Al241": 1.873, "Al245": 1.875, "Ga217": 1.932}, "bond_angles_degrees": [96.4, 97.1, 97.9, 116.0, 116.5, 123.0], "iao_charge": -0.94, "iao_charge_in_the_clean_stack": -0.96}], "new_bonds_angstrom": {"N233–H321": 1.06, "Ga254–H321": 1.79}, "broken_bonds_angstrom": {"N233–Ga254": 2.85}, "largest_move_of_a_host_atom_angstrom": {"within 5 Å": 0.53, "beyond": 0.06}, "hirshfeld_spins": {"Ga254": 0.32, "N233": 0.18, "H321": 0.08, "N270": 0.07}, "hyperfine_couplings_MHz": [{"atom": "Ga254", "isotope": "Ga-69", "isotropic": 2145.0, "principal_values": [2033.1, 2034.1, 2367.8]}, {"atom": "H321", "isotope": "H-1", "isotropic": -53.8, "principal_values": [-98.4, -97.7, 34.6]}, {"atom": "N233", "isotope": "N-14", "isotropic": 64.4, "principal_values": [53.3, 53.5, 86.3]}, {"atom": "N270", "isotope": "N-14", "isotropic": 30.1, "principal_values": [26.1, 26.4, 37.8]}], "localised_orbitals": [{"eV": 2.85, "spin": "up", "filling": 1.0, "share_on_the_near_atoms": 0.86, "largest_shares": {"H321": 0.24, "Ga254": 0.21, "N233": 0.15, "N270": 0.08}}], "included_correction_for_periodic_images_eV": 0.0, "near_atoms_angstrom": {"H321": [0.0, 0.0, 0.0], "N233": [-0.86, -0.5, -0.38], "Ga254": [1.48, 0.87, 0.49], "Al245": [-2.12, 0.68, 0.35], "Al241": [-0.49, -2.18, 0.35], "Ga217": [-0.48, -0.28, -2.26], "N270": [1.31, 0.76, 2.44], "Ga281": [-0.37, -0.21, 2.87], "N226": [2.92, -0.19, -0.27], "N231": [1.3, 2.66, -0.27], "N206": [1.18, 0.69, -2.7], "N257": [-0.43, -2.08, 2.24], "N261": [-2.01, 0.67, 2.24], "N237": [1.14, -2.99, -0.21], "N240": [-2.02, 2.49, -0.21], "Ga250": [2.78, -2.04, 0.38], "Ga251": [-0.37, 3.44, 0.37]}}, "change of HSE06's formation energy in a cell of twice the area, eV": -0.03, "higher_forms_without_the_electronic_search": {"r²SCAN": [{"eV_higher": 0.11, "net_spin_moment_mu_B": 1, "new_bonds_angstrom": {"N231–H321": 1.07, "Ga251–H321": 1.76}, "broken_bonds_angstrom": {"N231–Ga251": 2.83}}]}}, {"charge": "−1", "formation_energy_eV": {"HSE06": 4.89, "HISS": 5.37, "r²SCAN": 4.31}, "in_HSE06": {"net_spin_moment_mu_B": 0, "atoms": [{"atom": "H321", "bonds_angstrom": {"Al209": 1.768, "Al213": 1.768, "Ga217": 1.853}, "bond_angles_degrees": [108.8, 108.9, 110.6], "iao_charge": -0.29}], "new_bonds_angstrom": {"Al209–H321": 1.77, "Al213–H321": 1.77, "Ga217–H321": 1.85}, "largest_move_of_a_host_atom_angstrom": {"within 5 Å": 0.16, "beyond": 0.04}, "localised_orbitals": [{"eV": 1.23, "spin": "both", "filling": 1.0, "share_on_the_near_atoms": 0.81, "largest_shares": {"H321": 0.35, "N201": 0.09, "N193": 0.07, "N197": 0.07}}], "included_correction_for_periodic_images_eV": 0.1, "near_atoms_angstrom": {"N233": [-0.39, -0.22, -0.14], "Ga254": [1.22, 0.71, 0.38], "Al241": [-0.41, -2.06, 0.38], "Al245": [-1.99, 0.69, 0.38], "Ga217": [-0.5, -0.28, -2.13], "N270": [1.24, 0.72, 2.35], "H321": [-2.01, -1.15, -1.52], "N226": [2.83, -0.2, -0.26], "N231": [1.24, 2.56, -0.26], "Ga281": [-0.4, -0.22, 2.9], "N206": [1.21, 0.71, -2.71], "N257": [-0.43, -2.08, 2.28], "N261": [-2.02, 0.68, 2.28], "N237": [1.16, -2.99, -0.2], "N240": [-2.02, 2.52, -0.2], "Ga250": [2.79, -2.05, 0.37], "Ga251": [-0.39, 3.46, 0.37], "Al213": [-1.99, -2.82, -2.12], "Al209": [-3.44, -0.3, -2.12]}}, "change of HSE06's formation energy in a cell of twice the area, eV": 0.0, "higher_forms_without_the_electronic_search": {"HSE06": [{"eV_higher": 0.04, "net_spin_moment_mu_B": 0, "new_bonds_angstrom": {"Al215–H321": 1.77, "Ga217–H321": 1.84, "Ga224–H321": 1.84}}], "r²SCAN": [{"eV_higher": 0.06, "net_spin_moment_mu_B": 0, "new_bonds_angstrom": {"Al245–H321": 1.76, "Ga251–H321": 1.83, "Ga254–H321": 1.83}}, {"eV_higher": 2.17, "net_spin_moment_mu_B": 0, "new_bonds_angstrom": {"N231–H321": 1.12, "Ga251–H321": 1.73}, "broken_bonds_angstrom": {"N231–Ga251": 2.85}}]}}], "agreement_of_the_functionals": {"formation_energies_of_one_sign": "3 of 3"}, "run_times": ["r²SCAN relaxation in our DFT code, 20 runs (320 to 321 atoms): 85 to 451 s each on 16 vCPUs (AMD EPYC, Intel Xeon).", "search of the defect's forms with the learned potential PET-MAD, 2 runs (321 atoms): 375 to 476 s each on 16 vCPUs (AMD EPYC).", "r²SCAN single point with a search for lower states in our DFT code, 4 runs (320 to 321 atoms): 108 to 149 s each on 32 vCPUs (AMD EPYC).", "r²SCAN rough single points on the proposed forms in our DFT code, 8 runs (321 atoms): 133 to 763 s each on 16 vCPUs (AMD EPYC, Intel Xeon).", "r²SCAN relaxation in our DFT code, 4 runs (321 atoms): 121 to 995 s each on 32 vCPUs (AMD EPYC, Intel Xeon).", "relaxations with a learned potential, and not DFT, 6 runs (321 atoms): 9 to 16 s each on one shared H100.", "HSE06 relaxation in our DFT code, 7 runs (320 to 321 atoms): 267 to 553 s each on 32 vCPUs (AMD EPYC, AMD EPYC 9755).", "HSE06 single point with a search for lower states in our DFT code (320 atoms): 49 s on one H200.", "HSE06 single point with a search for lower states in our DFT code, 5 runs (321 atoms): 49 to 96 s each on one H100.", "HISS single point with a search for lower states in our DFT code, 3 runs (321 atoms): 63 to 99 s each on one H100.", "HISS single point with a search for lower states in our DFT code (320 atoms): 75 s on one H200.", "TASK single point with a search for lower states in our DFT code, 3 runs (321 atoms): 14 to 20 s each on one H100.", "TASK single point with a search for lower states in our DFT code (320 atoms): 121 s on 32 vCPUs (AMD EPYC).", "r²SCAN relaxation in our DFT code (320 atoms): 12 s on one H100.", "HSE06 relaxation in our DFT code (640 atoms): 41 s on one H200.", "HSE06 relaxation in our DFT code, 3 runs (641 atoms): 54 to 98 s each on one H100."]}